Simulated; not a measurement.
{"step": "Ru(cyclo[C(C(CH3)2)CHCHC(CH3)CHCH])* → Ru* + cyclo[C(C(CH3)2)CHCHC(CH3)CHCH]*", "face": "Ru(0001)", "about": "Part of a network of reactions for the thermal atomic layer deposition of Ru on itself. The slab was cut from the crystal at rev-vdW-DF2's lattice (a = 2.711, c = 4.276 Å), and is 6.4 Å thick, with its lowest 50% of atoms held. In rev-vdW-DF2's tests of this slab with Cl, CO and an adatom, a finer k-mesh than the energies' moved an energy of adsorption by up to 0.01 eV (0.5%), a wider cell (where the site was the same) by 0.01 eV (0.6%), and more held layers by 0.07 eV (3.3%), where the percentages are of those energies' mean size.", "method": "Plane-wave PAW DFT in our DFT code. rev-vdW-DF2 made the structures and vibrations, from starts that learned potentials proposed, and r²SCAN+rVV10, optB88-vdW and RPBE are single points on those structures. optB88-vdW is close kin to rev-vdW-DF2, so their agreement shows little, and RPBE has no dispersion, so it binds large fragments too weakly. A star marks what is adsorbed. Each fragment is alone in its cell on a clean face, where a film that grows is crowded and rough. Energies are electronic, with no zero-point energy unless they say so. The slab is Ru100, with its lowest 50 atoms held, in a cell of 1.59 nm² by 25 Å, with a dipole correction. Its k-mesh is 2×2 shifted for structures and 3×3 shifted for energies, which are extrapolated from a Gaussian smearing of 0.2 eV. Each energy had a search for lower electronic states. rev-vdW-DF2's also tested for a magnet, and the other methods have spin only where it found one. Wavenumbers are with the slab held still, so by the reduced mass the stretch of a bond to one of its atoms is too low, by up to about half where that atom is much the lighter. Reactants and products are each at their lowest found, and apart, from runs that aren't among those timed here. Atoms count as bonded within 1.22 times the sum of their covalent radii plus 0.1 Å, and hollows of different stacking aren't told apart.", "search": "The learned potential PET-MAD began 32 scans, and refined the lowest, which it also tried at 24 other places. Another learned potential climbed from 32 copies of the lowest tops. DFT tried 3 of the lowest paths, and a lower one may exist. Moves between sites and conformers are taken to be faster than the step. One calculator jumped between all these structures, which is the likely cause of any warning on its trajectory's energy.", "known_errors": ["Against 15 barriers of small molecules on Ru, Rh, Ir and NiAl, derived from measurements (three are those of functionals that match molecular beams, one of them RPBE), the mean absolute error was 0.41 eV (46% of the mean size) in rev-vdW-DF2, 0.50 (55%) in r²SCAN+rVV10, 0.35 (39%) in optB88-vdW and 0.16 (18%) in RPBE. On average rev-vdW-DF2 put the 7 from the gas 0.56 eV (77%) too low, the 5 splittings on the surface 0.29 eV (31%) too low and the 3 recombinations 0.28 eV (22%) too high. In rev-vdW-DF2, 29 differences between them of over 0.2 eV (0.87 on average) were 58% off, and 86% had the right sign. So rev-vdW-DF2 missed our pass mark (0.2 eV and 25%, with differences under 50% off and 85% right in sign). RPBE met it. Trends between faces are barely tested. No measured case had a halogen, a precursor or a large ligand, or was on Mo or a silicide.", "In all 26 whole reactions that were checked against tabulated enthalpies (of metal halides, carbonyls and RuO₄), all four methods put the way from the gaseous precursor to the film too far uphill, by a mean 1.6 to 1.9 eV a molecule (47% to 57% of the mean size). Their spread doesn't show this error, and how it's shared among the steps is unknown.", "A random 162 steps were searched again on PET-MAD alone, about three times as hard and from another seed. In rev-vdW-DF2 its top was over 0.1 eV lower (about 14% of a typical barrier) in 24, and that much higher in 11. Only 10 of the lower ones were converged saddles that lead to the products, and those were at most 0.5 eV lower.", "As a test of the program alone, VASP made r²SCAN+rVV10 single points on the same structures for 1099 steps of smaller fragments without spin. Its barriers differed from our DFT code's by a mean 0.004 eV (0.6% of their mean size), and by at most 0.03."], "outcome": "The top is a saddle that was converged on DFT's forces, with a negative curvature along its mode. DFT relaxations from its two sides gave the structures before and after it. Those could stop at 0.05 eV/Å, so either may be a shelf and no true minimum.", "top_above_the_reactants_eV": {"rev-vdW-DF2": 0.39, "r²SCAN+rVV10": 0.43, "optB88-vdW": 0.38, "RPBE": 0.58, "range": "0.20 eV, 45% of their mean size (0.05 eV without RPBE)"}, "reaction_energy_eV": {"rev-vdW-DF2": -0.47, "r²SCAN+rVV10": -0.48, "optB88-vdW": -0.48, "RPBE": -0.35, "range": "0.13 eV, 29% of their mean size (0.01 eV without RPBE)", "signs": "agree"}, "rates": {"about": "By transition-state theory, at kT/h over the highest in free energy of the top and the two sides, with no tunnelling, diffusion or count of equivalent paths. Where two fragments meet, a constant is per site, and is to be multiplied by both coverages. The adsorbate's atoms vibrate harmonically on a rigid slab, with imaginary modes and those under 50 cm⁻¹ raised to that, which understates the entropy of what is loosely bound.", "°C": [200, 300, 400], "forward": {"rev-vdW-DF2_zero_point_change_to_the_top_eV": 0.0, "rev-vdW-DF2_prefactor_over_the_top_at_300_°C_per_s": "6.4e+11", "log10_rate_constant_per_s": {"rev-vdW-DF2": [7.6, 8.3, 8.8], "r²SCAN+rVV10": [7.2, 8.0, 8.5], "optB88-vdW": [7.7, 8.4, 8.9], "RPBE": [5.6, 6.7, 7.4], "range": [2.1, 1.7, 1.5], "range_without_RPBE": [0.5, 0.4, 0.4]}}, "backward": {"rev-vdW-DF2_zero_point_change_to_the_top_eV": -0.03, "rev-vdW-DF2_prefactor_over_the_top_at_300_°C_per_s": "2.4e+12", "log10_rate_constant_per_s": {"rev-vdW-DF2": [3.4, 5.0, 6.1], "r²SCAN+rVV10": [2.9, 4.6, 5.8], "optB88-vdW": [3.4, 5.0, 6.1], "RPBE": [2.8, 4.5, 5.6], "range": [0.6, 0.5, 0.5], "range_without_RPBE": [0.5, 0.4, 0.3]}}}, "in_rev-vdW-DF2": {"apart": {"Ru(cyclo[C(C(CH3)2)CHCHC(CH3)CHCH])*": "Ru to 3 Ru; C to 1 Ru (×5)", "Ru*": "Ru to 3 Ru", "cyclo[C(C(CH3)2)CHCHC(CH3)CHCH]*": "C to 1 Ru (×6)"}, "along_the_path": {"before": {"eV_against_the_top_on_the_structures_mesh": -0.38, "parting_Ru1–C12_Å": 2.15, "bonded": "Ru to 3 Ru; C to 1 Ru (×5)"}, "top": {"eV_against_the_top_on_the_structures_mesh": 0.0, "parting_Ru1–C12_Å": 3.01, "bonded": "Ru to 4 Ru; C to 1 Ru (×6)"}, "after": {"eV_against_the_top_on_the_structures_mesh": -0.12, "parting_Ru1–C12_Å": 3.52, "bonded": "Ru to 3 Ru; C to 1 Ru (×6)"}}, "at_the_top": {"bonds_to_the_slab_Å": {"Ru1–Ru(s)": [2.33, 2.33, 2.67, 3.02], "C6–Ru(s)": [2.15], "C7–Ru(s)": [2.48], "C9–Ru(s)": [2.14], "C12–Ru(s)": [2.26], "C21–Ru(s)": [2.14], "C23–Ru(s)": [2.48]}, "own_bonds_Å": {"C2–C6": 1.51, "C6–C7": 1.44, "C7–C9": 1.45, "C9–C11": 1.45, "C11–C12": 1.46, "C12–C13": 1.52, "C12–C17": 1.52, "C11–C21": 1.45, "C6–C23": 1.44, "C21–C23": 1.45}, "bader_charge_e": -0.52, "bader_charges_e": {"Ru1": 0.01, "C2": 0.03, "C6": -0.07, "C7": -0.13, "C9": -0.12, "C11": -0.06, "C12": -0.1, "C13": 0.02, "C17": 0.02, "C21": -0.12, "C23": -0.13}, "work_function_eV": {"clean": 5.29, "with_it": 4.2}, "d_band_centre_of_the_bonded_atoms_when_clean_eV": -1.46, "largest_move_of_a_slab_atom_Å": 0.2, "wavenumbers_cm-1": "23i 58 79 91 119 183 194 198 207 224 249 252 273 274 298 335 345 371 433 440 481 499 544 566 640 657 741 755 781 847 851 860 902 932 956 958 999 1025 1029 1043 1114 1133 1141 1231 1257 1276 1320 1344 1352 1358 1361 1370 1377 1397 1403 1407 1421 1428 1429 2793 2803 2880 2880 2883 2933 2934 2935 2937 2943 2950 3075 3077", "structure_Å": "Ru1 0.00 0.00 1.76; C2 7.49 -4.33 2.94; H3 8.46 -3.86 2.69; H4 7.35 -4.24 4.04; H5 7.57 -5.40 2.69; C6 6.35 -3.67 2.21; C7 6.31 -2.23 2.08; H8 7.22 -1.68 2.36; C9 5.07 -1.49 2.13; H10 5.13 -0.49 2.57; C11 3.79 -2.19 2.18; C12 2.55 -1.47 2.42; C13 1.46 -2.28 3.11; H14 1.76 -2.56 4.14; H15 1.18 -3.20 2.57; H16 0.51 -1.70 3.22; C17 2.71 -0.12 3.11; H18 3.37 0.59 2.57; H19 3.11 -0.24 4.14; H20 1.74 0.41 3.22; C21 3.82 -3.64 2.14; H22 2.99 -4.19 2.57; C23 5.09 -4.35 2.08; H24 5.07 -5.41 2.36; Ru(s) -0.58 -1.45 0.04; Ru(s) -1.80 1.04 0.09; Ru(s) 2.24 -1.29 0.19; Ru(s) 0.96 1.23 0.04; Ru(s) 6.38 -3.68 0.06; Ru(s) 4.98 -1.27 0.00; Ru(s) 3.59 -3.68 0.00"}}, "notes": ["Whatever has over nine atoms other than H is in a wider cell than the rest. Each energy is taken against its own cell's clean slab."], "doubts": ["Some of these results are doubtful; see the notes after them."], "notes_on_the_results": {"doubts": ["Ru(cyclo[C(C(CH3)2)CHCHC(CH3)CHCH])* has a ring that lies on the slab, and holds its Ru by only one carbon, so it's well on the way to splitting."]}, "run_times": ["a search for a fragment's poses with the learned potential PET-MAD (124 atoms): 1,093 s on 16 vCPUs (AMD EPYC).", "a search for a step's saddles with the learned potential PET-MAD (124 atoms): 1,660 s on 16 vCPUs (AMD EPYC).", "rev-vdW-DF2 search for a saddle and its ends in our DFT code, with the learned potential PET-MAD choosing the steps, 3 runs (124 atoms): 908 to 1,822 s each on 16 vCPUs (AMD EPYC).", "rev-vdW-DF2 relaxation of a slab in our DFT code (100 atoms): 82 s on 16 vCPUs (AMD EPYC).", "rev-vdW-DF2 single point on a slab in our DFT code, with a search for lower electronic states, 2 runs (100 atoms): 47 to 779 s each on 16 vCPUs (AMD EPYC).", "r²SCAN+rVV10 single point on a slab in our DFT code, with a search for lower electronic states, 2 runs (100 to 124 atoms): 266 to 436 s each on 16 vCPUs (AMD EPYC).", "optB88-vdW single point on a slab in our DFT code, with a search for lower electronic states, 2 runs (100 to 124 atoms): 78 to 475 s each on 16 vCPUs (AMD EPYC, Intel Xeon).", "RPBE single point on a slab in our DFT code, with a search for lower electronic states, 2 runs (100 to 124 atoms): 54 to 123 s each on 16 vCPUs (AMD EPYC).", "searches for saddles and their ends with a learned potential, and not DFT (124 atoms): 24 s on one shared H100.", "a run of our DFT code that needed more memory (124 atoms): 1,436 s on 16 vCPUs (AMD EPYC).", "rev-vdW-DF2 single point on a slab in our DFT code, with a search for lower electronic states (124 atoms): 618 s on 32 vCPUs (AMD EPYC).", "rev-vdW-DF2 force constants of an adsorbate by finite differences in our DFT code, 4 runs (124 atoms): 1,670 to 1,793 s each on 16 vCPUs (AMD EPYC)."]}